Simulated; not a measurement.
{"formula": "Tl3HgNp3S8", "space_group": "P-1", "property": "magnetic ground state among collinear orders", "method": {"name": "r²SCAN+rVV10", "program": "dft", "known_error": "On compounds of Ce, Yb and the actinides in our tests, it told rightly whether a magnet has a net moment or is an antiferromagnet in 29 of 41, and gave moments to 30 of 43 that have no magnetic order."}, "notes": ["The moments are spins alone, and a site's is that within a sphere whose radius is about 0.4 of its atom's shortest bond.", "A label such as Np1 counts that element's sites, in the structure's order.", "The values with spin–orbit coupling rest on a further run, with no atom moved and the spins started along c. All the others leave it out. A small change in an actinide's spin doesn't show that the coupling matters little.", "The crystal's structure is within 0.1 Å of space group C2/m.", "A partly filled 5f shell has several states in r²SCAN, and a calculation can end in one that is up to 0.1 eV per atom above the lowest, with another gap and another ranking of the magnetic orders. An order of the 5f electrons can distort a crystal far more here than it really does: in our tests it strained a cubic one by 3.5%.", "The moments on neptunium are the spins alone, without the orbital moment, which opposes the spin and is usually as large or larger. The real moments on neptunium, and their order, may be quite different, or they may vanish.", "r²SCAN puts the filled 5f levels of neptunium too high and the empty ones too low, so the real gap may be much wider than r²SCAN's.", "With spin–orbit coupling a gap in r²SCAN+rVV10 is usually too narrow, so it needn't be nearer the real one than the gap without."], "caution": "Some of these results are doubtful; see the notes after them.", "values": {"magnetic_order": "ferromagnetic", "kind_of_order_is_decided_in_this_method": false, "net_moment_μB_per_formula_unit": 10.0, "magnetisation_T": 0.28, "site_moments_μB": {"Np1": 3.02, "Np2": 3.47, "Np3": 3.01, "S2": -0.07, "S3": -0.05, "S1": -0.04, "S4": -0.07}, "with_spin_orbit": {"sizes_of_spin_moments_μB": {"Np": {"from": 2.85, "to": 3.3}}, "net_spin_moment_μB_per_formula_unit": 9.6}, "without_it_on_the_same_k_points": {"sizes_of_spin_moments_μB": {"Np": {"from": 3.01, "to": 3.47}}, "net_spin_moment_μB_per_formula_unit": 10.0}, "list_of_orders_from_another_structure_or_filling": [{"order": "spins opposed in none of the Np–Np pairs at 3.96 Å, none at 4.02 Å and all at 7.76 Å", "energy_meV_per_magnetic_atom": -49}, {"order": "spins opposed in none of the Np–Np pairs at 3.96 Å, half at 4.02 Å and all at 7.76 Å", "energy_meV_per_magnetic_atom": -48}, {"order": "spins opposed in none of the Np–Np pairs at 3.96 Å, half at 4.02 Å and none at 7.76 Å", "energy_meV_per_magnetic_atom": -33}, {"order": "spins opposed in none of the Np–Np pairs at 3.96 Å, all at 4.02 Å and none at 7.76 Å", "energy_meV_per_magnetic_atom": -26}, {"order": "spins opposed in all of the Np–Np pairs at 3.96 Å, half at 4.02 Å and none at 7.76 Å", "energy_meV_per_magnetic_atom": -25}, {"order": "parallel spins", "energy_meV_per_magnetic_atom": 0}]}, "structure": {"cell": {"a": 7.906, "b": 7.935, "c": 8.514, "alpha": 64.48, "beta": 64.69, "gamma": 63.56}, "sites": [["Tl", "1a", 0, 0, 0], ["Tl", "1c", 0, 0.5, 0], ["Tl", "1d", 0.5, 0, 0], ["Hg", "1b", 0, 0, 0.5], ["Np", "1f", 0.5, 0, 0.5], ["Np", "1g", 0, 0.5, 0.5], ["Np", "1h", 0.5, 0.5, 0.5], ["S", "2i", 0.2167, 0.2081, 0.3157], ["S", "2i", 0.2617, 0.7024, 0.2882], ["S", "2i", 0.269, 0.2607, 0.7028], ["S", "2i", 0.3051, 0.7443, 0.7131]], "relaxed_in": "r²SCAN+rVV10", "starting_structure": "a calculated one from the Alexandria database"}, "ground_state": {"method": "r²SCAN+rVV10", "program": "dft", "energy_above_hull_meV_per_atom": 90}, "notes_on_the_results": {"notes": ["By their coarse meshes of k-points, the list's energies can be several meV off.", "The runs in the list of orders had another structure, spin state or filling of the orbitals than the ground state, so their energies don't measure the coupling of its spins.", "The crystal's relaxation began in space group C2/m with 15 atoms in the primitive cell, and didn't keep that symmetry.", "The magnetic order is undecided, since an order that lay near or below parallel spins in rougher runs has no final run on this structure. The values are for the lowest that has one.", "This is the lowest state found from ten collinear starts. The list's distances and energies, per Np, are from rougher runs with fewer k-points, on the structure to which parallel spins first relaxed. With the two compared states relaxed and with the full k-points, the best other state (spins opposed in all of the pairs at 3.96 Å, half at 4.02 Å and none at 7.76 Å) lies 23 meV per Np higher. The list leaves out further states, from −26 up.", "Parallel spins gain 27 meV per Np by a distortion that changes the crystal's symmetry, to which an opposed order led. Much of that gain may come from another filling of the f orbitals, and not from the atoms' moves.", "Another order, which lay 11.4 meV per Np below parallel spins in the rougher runs, has no final run on this state's structure. So their lead may be smaller.", "The list's differences are far larger than the final runs', so its states probably have other fillings of the orbitals, and those differences aren't couplings of the spins."]}}